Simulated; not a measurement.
{"formula": "NaNdS2", "space_group": "R-3m", "property": "lattice thermal conductivity", "of": {"temperature_K": 300}, "method": {"name": "the phonons' Boltzmann equation with three-phonon, four-phonon and isotope scattering, and wave-like tunnelling between branches, on forces from r²SCAN", "program": "Our DFT code, phono3py 4.13 and FourPhonon 1.3, with our own scripts for the force constants", "known_error": "In our test of r²SCAN near 300 K on 44 crystals that are bonded in three dimensions, it lay typically 13% above single crystals' measured values and 50% above polycrystals', and one in ten was off by a factor of 2."}, "notes": ["The crystal is taken as perfectly ordered, and any mixing of its elements on one kind of site, as in a solid solution, would usually lower the conductivity, and greatly if their masses differ widely.", "The conductivity is a mean over directions, for the perfect lattice as it is at 0 K, whether or not that survives to this temperature.", "The force constants were fitted to the forces in 108 randomly displaced supercells, with Born charges found by perturbation theory in our DFT code with r²SCAN.", "The strongest bonds set the cubic forces' share, which says little of a loosely held atom.", "The carriers' medians are weighted by the heat that each mode carries, and that of the free path needn't be the product of the other two. These medians follow whichever modes still carry the heat, so more scattering can raise them.", "The carriers' speed along a direction is only its part that way, and the figures that name no direction are of the mean.", "Branches are counted from the lowest at each wavevector.", "The phonons' mesh has 3,249 wavevectors, and a listed mode's share of the heat is that of all its equivalent wavevectors together. The modes nearest Γ also stand for the longer waves that the mesh misses, so their shares, and those of the lowest frequencies, depend on the mesh.", "Tunnelling between branches is in the conductivity, and is left out of the shares of the heat and of the medians.", "The 4f levels of Nd, which scatter phonons and hold heat in a real crystal, are left out.", "Wavevectors q are in the reciprocal axes of the conventional cell.", "Our tests of these vibrations against measurement had no crystal with a partly filled 4f shell in the core.", "The remaining notes are on the crystal's structure and ground state.", "Nd is calculated as trivalent, with its 4f electrons held in the core, so their moment and levels are left out. Its PAW file is pslibrary's, regenerated with an added f projector that was set by agreement with VASP.", "The gap in r²SCAN is usually too narrow, but the 4f levels that are left out, above all Pr's and Tb's, can really lie inside a wide gap, and make the real one narrower still."], "caution": "The crystal's structure or ground state is in some doubt; see the notes after the results.", "values": {"conductivity_W_per_m_K": 3.3, "conductivity_by_axis_W_per_m_K": {"a": 4.1, "b": 4.1, "c": 1.8}, "isotopically_pure_conductivity_W_per_m_K": 3.4, "conductivity_in_100_nm_grains_W_per_m_K": 2.4, "conductivity_by_axis_within_one_100_nm_grain_W_per_m_K": {"a": 3.2, "b": 3.2, "c": 0.97}, "frequency_below_which_heat_is_carried_in_100_nm_grains_cm-1": {"50%": 75, "90%": 139}, "percent_of_heat_by_the_lowest_three_branches_in_100_nm_grains": 86, "lattice_thermal_diffusivity_mm2_per_s": 2.1, "isochoric_heat_capacity_MJ_per_m3_K": 1.59, "heat_carriers": {"median_free_path_nm": 19, "median_speed_km_per_s": 2.4, "median_lifetime_ps": 7.2, "percent_of_heat_capacity_that_carries_half_the_heat": 2.2}, "heat_carriers_along_the_best_direction": {"median_speed_km_per_s": 1.8, "median_lifetime_ps": 6.6, "percent_of_heat_capacity_that_carries_half_the_heat": 1.7}, "heat_carriers_along_the_worst_direction": {"median_speed_km_per_s": 2.0, "median_lifetime_ps": 27, "percent_of_heat_capacity_that_carries_half_the_heat": 0.1}, "frequency_below_which_heat_is_carried_cm-1": {"50%": 66, "90%": 120}, "percent_of_heat_by_frequency_cm-1": {"0 to 20": 10, "20 to 40": 19, "40 to 60": 15, "60 to 80": 19, "80 to 100": 18, "100 to 120": 9, "120 to 140": 3, "140 to 160": 1, "160 to 180": 0, "180 to 200": 1, "over 200": 4}, "percent_of_heat_by_branch": {"1": 18, "2": 33, "3": 39, "4": 2, "5": 1, "6": 1, "7 to 12": 6}, "modes_that_carry_the_most_heat": [{"branch": 3, "at": "q = (1/19, 0, 0)", "equivalent_wavevectors": 6, "frequency_cm-1": 25, "speed_km_per_s": 5.1, "lifetime_ps": 46, "percent_of_heat": 4.8}, {"branch": 1, "at": "q = (1/19, 0, 1/3)", "equivalent_wavevectors": 6, "frequency_cm-1": 19, "speed_km_per_s": 2.5, "lifetime_ps": 130, "percent_of_heat": 3.3}, {"branch": 3, "at": "q = (0, 0, 1/3)", "equivalent_wavevectors": 2, "frequency_cm-1": 22, "speed_km_per_s": 3.8, "lifetime_ps": 130, "percent_of_heat": 3.2}, {"branch": 3, "at": "q = (0, 1/19, 1/3)", "equivalent_wavevectors": 6, "frequency_cm-1": 32, "speed_km_per_s": 4.3, "lifetime_ps": 28, "percent_of_heat": 2.0}, {"branch": 2, "at": "q = (1/19, 0, 1/3)", "equivalent_wavevectors": 6, "frequency_cm-1": 20, "speed_km_per_s": 2.6, "lifetime_ps": 70, "percent_of_heat": 1.8}, {"branch": 2, "at": "q = (1/19, 0, 0)", "equivalent_wavevectors": 6, "frequency_cm-1": 15, "speed_km_per_s": 3.0, "lifetime_ps": 46, "percent_of_heat": 1.7}, {"branch": 1, "at": "q = (0, 1/19, 1/3)", "equivalent_wavevectors": 6, "frequency_cm-1": 20, "speed_km_per_s": 2.6, "lifetime_ps": 63, "percent_of_heat": 1.6}, {"branch": 2, "at": "q = (2/19, 0, 1/3)", "equivalent_wavevectors": 6, "frequency_cm-1": 31, "speed_km_per_s": 2.6, "lifetime_ps": 72, "percent_of_heat": 1.5}], "heat_capacity_weighted_anharmonic_linewidth_percent_of_frequency": 2.7, "cubic_forces_at_classical_thermal_displacements_percent_of_harmonic": 21, "four_phonon_percent_of_heat_carrying_phonons_scattering": 11, "tunnelling_percent_of_conductivity": 3}, "structure": {"cell": {"a": 4.123, "c": 19.941}, "sites": [["Na", "3a", 0, 0, 0], ["Nd", "3b", 0, 0, 0.5], ["S", "6c", 0, 0, 0.2452]], "relaxed_in": "r²SCAN", "starting_structure": "a calculated one from the Materials Project"}, "ground_state": {"method": "r²SCAN", "program": "our DFT code", "energy_above_hull_meV_per_atom": 0, "magnetic_order_without_4f_moments": "none"}, "notes_on_the_results": {"notes": ["The conductivity would be 14% higher without four-phonon scattering, and 1% lower in the relaxation-time approximation.", "Our own correction for the longest sound waves, which phono3py's mesh samples poorly, gives 8% of the conductivity.", "The grains' walls are taken to scatter every phonon. The conductivity in grains includes 0.09 W/(m K) of tunnelling, which was calculated again with the walls' scattering added to the modes' widths. The values by axis within one grain include tunnelling.", "By the fitted force constants, the lowest optical mode at Γ is 115 cm⁻¹, moving the atoms mostly perpendicular to c, with 77% of its kinetic energy on Na and 21% on Nd; and the lowest mode of the waves that double the cell, at q = (0, 0, 3/2), is 41 cm⁻¹, moving the atoms mostly perpendicular to c, with 78% of its kinetic energy on Nd and 22% on S. A mode can be low because its atoms are heavy, so these shares needn't show which atom is held most loosely.", "A separate calculation of its harmonic spectrum, by frozen waves, found no imaginary mode at its own wavevectors.", "The remaining notes are on the crystal's structure and ground state.", "Only estimates put some other structures of this formula higher, so one may still be lower. They rest partly on a stored DFT result in VASP's r²SCAN, shifted by a fit to the scale of our DFT code's r²SCAN, and partly on a structure that a learned potential relaxed, and DFT didn't."]}, "run_times": {"this_property": ["Drawing of randomly displaced supercells: 1 s on 4 vCPUs (Intel Xeon).", "Our DFT code, r²SCAN single point, 16 runs: from 9 s (32 atoms, 12 k-points) to 18 s (32 atoms, 24 k-points) on 16 vCPUs (AMD EPYC), summing to 3.2 min.", "Our DFT code, r²SCAN single point, 96 runs: from 7 s (16 atoms, 2×2×2 k-mesh) to 34 s (24 atoms, 16 k-points) on 4 vCPUs, summing to 27 min.", "Our DFT code, r²SCAN DFPT permittivity and Born charges with their ground state (4 atoms, 108 k-points, 256-point k-mesh for the field's response in a reduced basis, 400-point k-mesh for the sum of the electric susceptibility): 75 s on 4 vCPUs (AMD EPYC).", "phono3py and FourPhonon, phonon Boltzmann transport with three-phonon scattering and randomly sampled four-phonon processes, after a fit of force constants to given forces (4 atoms, 3,249 three-phonon q-points): 2.0 min on 16 vCPUs (AMD EPYC).", "Together these used 3.3 vCPU-hours."]}}